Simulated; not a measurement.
{"formula": "GaBO3", "space_group": "R-3c", "property": "relaxed structure and ground state", "method": {"name": "PBEsol", "program": "dft", "in_general": "The crystal is relaxed with density functional theory in a plane-wave PAW code, using PBEsol, a GGA functional, with spin. DFT starts from a learned potential's guess (PET-MAD or PET-OMat) where that lies near the starting structure, and from the starting structure too where the guess goes far. A few collinear magnetic orders are tried wherever a moment survives, and the relaxation keeps the starting symmetry unless such an order lowers it. All this is at 0 K, for perfectly ordered crystals, without zero-point energy, spin–orbit coupling, a Hubbard U or long-range dispersion forces."}, "structure": {"cell": {"a": 4.585, "c": 14.177}, "sites": [["Ga", "6b", 0, 0, 0], ["B", "6a", 0, 0, 0.25], ["O", "18e", 0.3011, 0, 0.25]], "relaxed_in": "PBEsol", "starting_structure": "a measured one from the Crystallography Open Database", "before_relaxation": {"space_group": "R-3c", "cell": {"a": 4.566, "c": 14.176}, "sites": [["Ga", "6b", 0, 0, 0], ["B", "6a", 0, 0, 0.25], ["O", "18e", 0.302, 0, 0.25]]}}, "values": {"volume_Å3_per_atom": 8.6, "density_g_per_cm3": 4.96, "formation_energy_eV_per_atom": -2.2, "band_gap_eV": 4.17, "least_direct_gap_eV": 4.17, "magnetic_order": "none"}, "measured": ["Measured at 100 K: a = 4.566 Å and c = 14.176 Å (Wang et al., Crystals, 2015; COD 1520321). The relaxed volume is 0.8% larger. In the measured cell, the relaxed fractional coordinates put every atom within 0.01 Å of its measured place."], "notes_on_the_results": {"notes": ["Relaxed GaBO₃: space group R-3c, 10 atoms in the primitive cell, 8.60 Å³ per atom, 4.96 g/cm³", "Neighbours: Ga has 6 O at 1.99 Å [GaO₆ octahedron]. B has 3 O at 1.38 Å. O has 1 B at 1.38 Å and 2 Ga at 1.99 Å. The shortest Ga–Ga distance is 3.55 Å.", "Formation energy: −2.200 eV per atom, from α-Ga (space group Cmce), α-rhombohedral B (space group R-3m) and O₂ molecules.", "Magnetism: no moments survive from a start with parallel spins.", "Band gap (PBEsol): 4.17 eV, direct, at Γ."]}, "run_times": {"this_calculation": ["PBEsol single point, 2 runs (10 atoms): 8 s (100 k-points, spin-polarised) and 9 s (448 k-points) on 4 vCPUs (Intel Xeon).", "PBEsol relaxation (10 atoms, 100 k-points, 6 steps): 8 s on 4 vCPUs (Intel Xeon).", "PBEsol single point with band energies, 2 runs (10 atoms, 100 k-points): 5 s (bands at 14 k-points) and 11 s (bands at 90 k-points) on 4 vCPUs (Intel Xeon).", "Together these used 2.7 vCPU-minutes."]}}